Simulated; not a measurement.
{"molecule": "IrHF2", "what": "The cross section and rate for the ionisation of difluorohydridoiridium by electrons, with its polarisability, in the gas", "formula": "HF2Ir", "about": "Each species is calculated as one molecule in vacuum, in its lowest form found. Molecules are chosen to fill series, and some have never been made.", "series": ["The ions of MHF2, in the gas", "The ions of IrF2X, in the gas", "The ions of IrHₙF2, in the gas", "The ions of IrH₃₋ₙFₙ, in the gas", "The ions of IrHFₙ, in the gas"], "method": {"structure": "The lowest form found of the neutral, a triplet, from starts that the learned potential OrbMol-v2 proposed. It was relaxed in ωB97X-D3(BJ), in PySCF.", "cross_section": "The binary-encounter-Bethe (BEB) model of Kim and Rudd (Phys. Rev. A 50, 3954), a formula with no fitted constant, on the binding and kinetic energies of Hartree–Fock orbitals from PySCF 2.15.1. Those are in def2-TZVP. The level with the largest share (100%) of the orbital that ωB97X-D3(BJ)'s ion lacks is moved to ωB97M-V's vertical ionisation energy, as is any that lies above that, and the others keep Hartree–Fock's energies, which are often too deep. The rates depend strongly on those levels, so they're rougher than the peak. It's the total over all the ions that a collision gives, but leaves out excitation followed by autoionisation. Orbitals of like energies are listed together. Atoms beyond Ne have that basis uncontracted, and SBKJC core potentials, after Huo and Kim (Chem. Phys. Lett. 319, 576). Ionisation from those cores is left out.", "on_G₀W₀'s_levels": "The same sum, on ωB97X-D3(BJ)'s orbitals in that basis, with their binding energies from PySCF's G₀W₀ (density-fitted, by analytic continuation), and with no level moved. Each estimates a band of the photoelectron spectrum, without spin–orbit coupling, though beyond about 20 eV a real band often breaks up into satellites. Levels that DFT puts deeper than 40 eV only keep DFT's energies, and are marked so. A level's make-up is Löwdin's, in the free atoms' orbitals. Each spin has levels of its own, which only roughly stand for the ion's multiplets.", "dipole_and_polarisability": "ωB97M-V without its VV10 term, in PySCF, with all electrons in x2c-TZVPPall and diffuse functions. The polarisability is the electronic part alone, from the dipole in small static fields."}, "checks_against_measurements": ["On 1 measured peak cross section of a transition metal's compound, BEB on Hartree–Fock's levels is off by 0.30 Å² (2.0%), but that is too few to judge. BEB on G₀W₀'s levels is off by 9.7%.", "The rates, and the cross sections away from the peak, aren't checked.", "On 23 measured first photoelectron bands of transition metals' compounds (mostly closed shells), G₀W₀ is off by a mean of 0.25 eV (2.6%) and at most 0.7 eV, which passes the limit of 5% that was set beforehand. Their deeper levels aren't checked.", "On 16 measured polarisabilities (of hydrides, halides, three metallocenes and OsO4), ωB97M-V is off by a mean of 0.31 Å³ (3.6%), which passes the limit of 6% that was set beforehand, as do its trends. It had no case like this one, so this counts as unchecked."], "vertical_ionisation_energy_eV": {"ωB97M-V": 10.49, "PBE0-D3(BJ)": 10.37, "r²SCAN-D4": 10.25, "B2GP-PLYP-D3(BJ)": 10.47, "CCSD(T)": 10.5}, "Hartree–Fock_orbitals_[binding_eV,kinetic_eV,electrons]": [[11.3, 49.2, 1, "moved to the ionisation energy"], [12.2, 45.9, 1], [12.7, 59.3, 1], [13.6, 83.1, 1], [14.1, 84.5, 1], [14.3, 61.3, 1], [15.8, 34.6, 1], [16.4, 41.3, 1], [16.7, 78.3, 2], [17.2, 82.6, 3], [17.3, 76.9, 1], [18.0, 83.7, 2], [19.5, 71.0, 1], [19.9, 69.5, 1], [20.2, 77.2, 2], [42.0, 106.3, 3], [42.9, 104.1, 1], [67.3, 60.7, 3], [71.0, 60.1, 2], [72.7, 60.3, 1], [115.5, 46.2, 1], [118.6, 45.6, 1], [715.1, 1013.4, 4]], "BEB_cross_section_Å²": {"12 eV": 0.0683, "15 eV": 0.403, "20 eV": 1.49, "30 eV": 3.74, "50 eV": 5.9, "70 eV": 6.68, "100 eV": 6.97, "200 eV": 6.18, "500 eV": 3.99, "1000 eV": 2.52}, "its_peak": {"eV": 100, "Å²": 6.97}, "BEB_rate_coefficient_for_Maxwellian_electrons_m³_per_s": {"kT = 2 eV": {"value": 6.3e-17, "with_the_methods'_highest_and_lowest_ionisation_energies": [6.3e-17, 6.9e-17]}, "kT = 3 eV": {"value": 6.6e-16, "with_the_methods'_highest_and_lowest_ionisation_energies": [6.6e-16, 6.9e-16]}, "kT = 5 eV": {"value": 5.5e-15, "with_the_methods'_highest_and_lowest_ionisation_energies": [5.5e-15, 5.7e-15]}, "kT = 10 eV": {"value": 3.6e-14, "with_the_methods'_highest_and_lowest_ionisation_energies": [3.6e-14, 3.6e-14]}}, "on_G₀W₀'s_levels": {"G₀W₀_levels_[binding_eV,kinetic_eV,electrons,make-up]": [[10.0, 47.9, 1, "71% Ir 5d, 24% Ir 6s"], [10.7, 48.3, 1, "69% Ir 5d, 24% Ir 6s"], [10.7, 58.1, 1, "99% Ir 5d"], [11.0, 82.4, 1, "67% Ir 5d, 33% F 2p"], [11.5, 83.8, 1, "61% Ir 5d, 38% F 2p"], [11.8, 59.2, 1, "99% Ir 5d"], [14.7, 79.9, 2, "94% F 2p"], [14.9, 35.9, 1, "46% H 1s, 33% Ir 5d"], [15.2, 37.8, 1, "45% Ir 5d, 38% H 1s"], [15.5, 87.3, 3, "98% F 2p"], [15.6, 77.4, 3, "86% F 2p"], [16.8, 70.9, 2, "64% F 2p, 36% Ir 5d"], [17.8, 78.8, 1, "74% F 2p, 20% Ir 5d"], [18.2, 78.6, 1, "72% F 2p, 21% Ir 5d"], [36.3, 107.9, 3, "94% F 2s"], [37.1, 105.0, 1, "87% F 2s"], [60.7, 60.9, 2, "100% Ir 5p", "DFT's"], [61.9, 60.7, 3, "99% Ir 5p", "DFT's"], [63.8, 60.5, 1, "98% Ir 5p", "DFT's"], [105.1, 46.9, 2, "99% Ir 5s", "DFT's"], [674.1, 1012.9, 4, "100% F 1s", "DFT's"]], "BEB_cross_section_Å²": {"10 eV": 0.00135, "12 eV": 0.256, "15 eV": 0.921, "20 eV": 2.64, "30 eV": 5.27, "50 eV": 7.63, "70 eV": 8.41, "100 eV": 8.59, "200 eV": 7.43, "500 eV": 4.71, "1000 eV": 2.95}, "its_peak": {"eV": 92, "Å²": 8.61}, "BEB_rate_coefficient_for_Maxwellian_electrons_m³_per_s": {"kT = 2 eV": 1.5e-16, "kT = 3 eV": 1.3e-15, "kT = 5 eV": 9.5e-15, "kT = 10 eV": 5.3e-14}, "agreement": "Its first level, at 9.97 eV, is 5% below ωB97M-V's vertical ionisation energy without its spin–orbit shift. Its peak is 24% above that on Hartree–Fock's levels, and its rate at kT = 3 eV is 104% above theirs."}, "in_ωB97M-V": {"dipole_moment_D": 0.34, "mean_polarisability_Å³": 5.62}, "atoms_in_ωB97X-D3(BJ)_Å": "Ir 0.000 0.000 0.000; H -0.390 0.776 -1.279; F -1.630 0.228 0.824; F 1.708 -0.388 -0.565", "run_times": ["ωB97X-D3(BJ) relaxations of a neutral species, with its vibrations, and its single points in four functionals and with spin–orbit coupling, and its ions at that structure, its Hartree–Fock orbitals and its dipole in small fields, in PySCF (4 atoms): 702 s on 4 vCPUs (AMD EPYC).", "ωB97X-D3(BJ) single points of a neutral and its cation, with the neutral's Hartree–Fock orbitals and G0W0 levels, in PySCF (4 atoms): 22 s on 4 vCPUs (AMD EPYC)."]}